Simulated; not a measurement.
{"formula": "MgZn4O5", "space_group": "P3m1", "property": "electronic permittivity and Born charges", "method": {"name": "HSE06 perturbation theory, with the ions held, on the structure from r²SCAN", "program": "dft", "known_error": "In our tests of HSE06 on 19 crystals without moments, the electronic permittivity was typically 2% from the measured one, and at worst 35% too low."}, "notes": ["Those differ slightly, which adds to the error of any difference between the runs, and can by itself fail a check.", "The indices and the reflectance, at normal incidence, hold well below the gap and above the vibrations, and the polarisability is by Clausius and Mossotti's relation. A single permittivity is a mean over directions, and the single index and the reflectance follow from the mean electronic permittivity. The principal indices are listed lowest first, and the birefringence is their spread.", "Tensors have x along a and y in the plane of a and b, and a Born tensor is that of the atom at its site's listed position, with a row for each direction of the field. An element's sites are numbered in the structure's order.", "The structure's stability wasn't tested in HSE06.", "The remaining notes are on the crystal's structure and ground state.", "The gap of an oxide of Zn, Cd, In or tetravalent Sn in r²SCAN is often half the real one."], "caution": "Some of these results are doubtful; see the notes after them.", "structure": {"cell": {"a": 3.245, "c": 25.895}, "sites": [["Mg", "1a", 0, 0, 0], ["Mg", "1a", 0, 0, 0.1993], ["Zn", "1a", 0, 0, 0.3981], ["Zn", "1a", 0, 0, 0.5985], ["Zn", "1a", 0, 0, 0.799], ["Zn", "1b", "1/3", "2/3", 0.0984], ["Zn", "1b", "1/3", "2/3", 0.2978], ["Zn", "1b", "1/3", "2/3", 0.4983], ["Zn", "1b", "1/3", "2/3", 0.6988], ["Zn", "1b", "1/3", "2/3", 0.8992], ["O", "1a", 0, 0, 0.1229], ["O", "1a", 0, 0, 0.3215], ["O", "1a", 0, 0, 0.522], ["O", "1a", 0, 0, 0.7224], ["O", "1a", 0, 0, 0.9235], ["O", "1b", "1/3", "2/3", 0.0221], ["O", "1b", "1/3", "2/3", 0.2214], ["O", "1b", "1/3", "2/3", 0.4218], ["O", "1b", "1/3", "2/3", 0.6222], ["O", "1b", "1/3", "2/3", 0.8227]], "relaxed_in": "r²SCAN", "starting_structure": "a calculated one from the Materials Project"}, "values": {"electronic_permittivity": 3.5, "refractive_index": 1.87, "principal_refractive_indices": [1.871, 1.871, 1.873], "birefringence": 0.001, "reflectance_below_the_gap": 0.092, "electronic_polarisability_Å3_per_formula_unit": 12.8, "electronic_permittivity_tensor": [[3.5, 0, 0], [0, 3.5, 0], [0, 0, 3.51]], "born_charges_e": [{"site": "Mg1", "mean": 1.95, "tensor": [[1.81, 0, 0], [0, 1.81, 0], [0, 0, 2.24]]}, {"site": "Mg2", "mean": 1.95, "tensor": [[1.81, 0, 0], [0, 1.81, 0], [0, 0, 2.23]]}, {"site": "Zn1", "mean": 2.05, "tensor": [[2.08, 0, 0], [0, 2.08, 0], [0, 0, 1.98]]}, {"site": "Zn2", "mean": 2.04, "tensor": [[2.08, 0, 0], [0, 2.08, 0], [0, 0, 1.97]]}, {"site": "Zn3", "mean": 2.04, "tensor": [[2.08, 0, 0], [0, 2.08, 0], [0, 0, 1.98]]}, {"site": "Zn4", "mean": 2.08, "tensor": [[2.06, 0, 0], [0, 2.06, 0], [0, 0, 2.1]]}, {"site": "Zn5", "mean": 2.03, "tensor": [[2.07, 0, 0], [0, 2.07, 0], [0, 0, 1.97]]}, {"site": "Zn6", "mean": 2.04, "tensor": [[2.08, 0, 0], [0, 2.08, 0], [0, 0, 1.97]]}, {"site": "Zn7", "mean": 2.04, "tensor": [[2.08, 0, 0], [0, 2.08, 0], [0, 0, 1.97]]}, {"site": "Zn8", "mean": 2.09, "tensor": [[2.07, 0, 0], [0, 2.07, 0], [0, 0, 2.12]]}, {"site": "O1", "mean": -2.1, "tensor": [[-2.14, 0, 0], [0, -2.14, 0], [0, 0, -2.02]]}, {"site": "O2", "mean": -2.05, "tensor": [[-2.07, 0, 0], [0, -2.07, 0], [0, 0, -2.01]]}, {"site": "O3", "mean": -2.04, "tensor": [[-2.08, 0, 0], [0, -2.08, 0], [0, 0, -1.97]]}, {"site": "O4", "mean": -2.04, "tensor": [[-2.08, 0, 0], [0, -2.08, 0], [0, 0, -1.97]]}, {"site": "O5", "mean": -2.09, "tensor": [[-2.14, 0, 0], [0, -2.14, 0], [0, 0, -1.99]]}, {"site": "O6", "mean": -1.93, "tensor": [[-1.74, 0, 0], [0, -1.74, 0], [0, 0, -2.32]]}, {"site": "O7", "mean": -1.93, "tensor": [[-1.74, 0, 0], [0, -1.74, 0], [0, 0, -2.31]]}, {"site": "O8", "mean": -2.04, "tensor": [[-2.07, 0, 0], [0, -2.07, 0], [0, 0, -1.98]]}, {"site": "O9", "mean": -2.04, "tensor": [[-2.08, 0, 0], [0, -2.08, 0], [0, 0, -1.97]]}, {"site": "O10", "mean": -2.05, "tensor": [[-2.07, 0, 0], [0, -2.07, 0], [0, 0, -1.99]]}]}, "ground_state": {"method": "r²SCAN", "program": "dft", "energy_above_hull_meV_per_atom": 22, "magnetic_order": "none"}, "notes_on_the_results": {"notes": ["The field's first k-mesh was too coarse, so HSE06's response is from a finer one.", "Where the gap without exact exchange is narrow or closed, as it is here, HSE06's electronic permittivity can be far off."]}, "run_times": {"this_property": ["HSE06 single point (20 atoms, 49 k-points): 31 s on 16 vCPUs (AMD EPYC).", "HSE06 DFPT permittivity and Born charges with their ground state, 2 runs (20 atoms): 7.9 min (49 k-points) and 1.7 h (144 k-points) on 32 vCPUs (AMD EPYC).", "r²SCAN DFPT permittivity and Born charges with their ground state (20 atoms, 49 k-points): 45 s on 16 vCPUs (AMD EPYC).", "r²SCAN DFPT permittivity and Born charges with their ground state (20 atoms, 144 k-points, further k-points of its own for the field's response): 56 s on 16 vCPUs (AMD EPYC).", "Together these used 58 vCPU-hours."]}}